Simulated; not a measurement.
{"subject": "a clean grain boundary", "material": "W (bcc)", "boundary": "Σ97 (5 5 12)[1-10] symmetric tilt boundary", "method": "Plane-wave PAW DFT in our DFT code, at 0 K, without vibrations or spin–orbit coupling. The cell is a periodic bicrystal of 112 atoms, with two equivalent boundaries about 13 Å apart. r²SCAN relaxed its atoms (to 0.01 eV/Å, from a shaken start in place of the program's test for saddles) and its third vector, with the other two held at r²SCAN's bulk lattice. The boundary's energy is the bicrystal's excess over the perfect crystal, on the same k-points in the plane. The work of separation is the energy to part one boundary into two faces in the same repeat, so it has no plastic work and no larger reconstruction. The faces are as the cut leaves them, and may keep part of the boundary. r²SCAN relaxed the faces on a coarser mesh, and their energy is on the bicrystal's. The values in PBEsol and RPBE are single points on r²SCAN's structures, scaled evenly to each method's own bulk volume. The bicrystal's mesh has 56 k-points, a Gaussian smearing of 0.15 eV is extrapolated to none, and the smooth cutoff's middle is 450 eV in r²SCAN, 450 eV in PBEsol and 450 eV in RPBE. The search for lower electronic states was on for these energies.", "search": "Potentials only proposed the structures. 1,416 trials, many with annealing, varied the grains' slide and the boundary's number of atoms, in repeats of up to 2 coincidence cells. Most ran on the learned potential NEP89, and the learned potential PET-MAD ranked the best. The first two searches, which were independent, ended on the same energy. r²SCAN relaxed 5 candidates, and this is the lowest that ended soundly, or the simplest within 0.003 J/m² plus 0.7% of it. The cut is the weakest that the potential found among 97 flat and wavy ones, with the two weakest compared in r²SCAN.", "lab_check": "This sort missed its lab check, of clean boundaries in metals. The median of three of our higher-energy boundaries stood for a polycrystal. The energies were measured hot, and ours are at 0 K. Works of separation are unchecked.", "our_tests": "These are of samples from all our crystals. Of 62 boundaries searched again, about three times as long and from other seeds, 4 fell by 3 to 5% in energy and no other by over 1%. In 30, grains 1.7 times as thick changed the energy by 1.3% on average (at most 6.5%), and the excess volume by 0.03 Å (10% of its mean). Relaxing 13 again, with no symmetry and the program's own tolerances and test for saddles, left 12 within 0.5%, while one grain of the other transformed. On six, VASP's r²SCAN was within 3% of our DFT code's in the work of separation, and in the energy within 4%, or 0.003 J/m² for a twin of 0.02.", "geometry": {"relation": "The upper grain is the lower one turned by 180° about the boundary's normal.", "disorientation_deg": 60.7, "lower_grain's_directions": {"x": "[1-10]", "y": "[66-5]"}, "r²SCAN_lattice_constants_A": [3.169, 3.169, 3.169], "in_series": ["symmetric tilt about [1-10], at 61.0° (the tilt angle, which is 0° on (001))"]}, "boundary_energy_J_m2": {"r²SCAN": 2.148, "PBEsol": 2.02, "RPBE": 1.889}, "work_of_separation_J_m2": {"r²SCAN": 5.65, "PBEsol": 5.87, "RPBE": 4.94}, "agreement": "The methods agree on the sign of the boundary's energy, and span 12% of r²SCAN's value. The methods agree on the sign of the work of separation, and span 16% of r²SCAN's value.", "r²SCAN_plain_faces": {"about": "r²SCAN relaxed the perfect crystal's slab, 14 Å thick or more and in its smallest repeat, at the flat cut on this plane that the potential found weakest. Where the grains' planes differ, it's the mean of their two slabs. The work to those faces is the work of that cleaving less the boundary's energy.", "work_of_cleaving_the_perfect_crystal_J_m2": 7.76, "work_of_separation_to_those_faces_J_m2": 5.61}, "r²SCAN_form": {"about": "A bond joins atoms within 3.83 Å. An atom is disturbed if its nearest shells, of twelve or more atoms, lie, as a root mean square, over a tenth of the shortest bond from their places in either grain. A hole's radius is the distance from its middle to the nearest nucleus. Counts are for one boundary.", "excess_volume_A3_per_A2": 0.25, "repeat_in_coincidence_cells": 1, "repeat's_area_A2": 69.9, "the_boundary's_plane_is": "a mirror", "disturbed_atoms_per_nm2": 31.5, "net_bonds_missing_per_nm2": 8.6, "bonds_cut_in_separation_per_nm2": 58.6, "shortest_distances_A": {"bicrystal": {"W–W": 2.5}, "bulk": {"W–W": 2.74}}, "roomiest_hole's_radius_A": {"bicrystal": 2.16, "bulk": 1.77}}, "r²SCAN_sites": {"about": "The 12 most disturbed of the boundary's unlike sites, and then the bulk's.", "columns": ["element", "height_over_the_boundary_A", "in_each_repeat", "bonds", "shortest_bond_A", "mean_bond_A", "voronoi_volume_A3", "bader_charge_e"], "rows": [["W", 0.0, 1, 11, 2.5, 2.78, 15.4, -0.22], ["W", 0.0, 1, 15, 2.7, 3.13, 20.1, 0.28], ["W", 0.0, 1, 14, 2.7, 3.03, 17.7, -0.04], ["W", 0.0, 1, 14, 2.79, 2.99, 17.1, 0.03], ["W", 0.0, 1, 14, 2.71, 2.92, 16.0, 0.01], ["W", 0.0, 1, 14, 2.71, 2.95, 16.5, 0.02], ["W", 1.3, 2, 14, 2.55, 2.95, 15.7, -0.01], ["W", 2.25, 2, 13, 2.5, 2.93, 16.4, -0.05], ["W", 1.5, 2, 13, 2.72, 3.0, 17.7, -0.04], ["W", 1.4, 2, 13, 2.73, 2.95, 16.8, -0.04], ["W", 1.37, 2, 13, 2.72, 2.92, 16.3, -0.03], ["W", 1.35, 2, 14, 2.7, 2.96, 15.9, -0.02], ["W", "bulk", null, 14, 2.74, 2.93, 15.9, 0.0]]}, "r²SCAN_other_forms": [{"repeat_in_coincidence_cells": 1, "boundary_energy_J_m2": 2.206, "excess_volume_A3_per_A2": 0.25}, {"repeat_in_coincidence_cells": 2, "boundary_energy_J_m2": 2.294, "excess_volume_A3_per_A2": 0.28}], "r²SCAN_structure": {"about": "The relaxed bicrystal, in Cartesian Å. One boundary lies at z = 12.99, and the other at about 0.", "cell": [[4.482, 0.0, 0.0], [-2.241, 15.605, 0.0], [0.0, 0.0, 25.978]], "atoms": ["W -1.12 13.35 0.00", "W -1.12 10.60 0.00", "W -1.12 7.89 0.00", "W 3.36 5.10 0.00", "W 3.36 2.28 0.00", "W 1.12 15.19 0.00", "W 1.12 12.46 1.30", "W 1.12 9.73 1.35", "W 1.12 6.97 1.37", "W 1.12 4.21 1.40", "W 1.12 1.44 1.50", "W -1.12 14.43 2.25", "W -1.12 11.62 2.53", "W -1.12 8.88 2.61", "W 3.36 6.12 2.65", "W 3.36 3.36 2.72", "W 3.36 0.67 2.94", "W 1.12 13.55 3.60", "W 1.12 10.78 3.84", "W 1.12 8.04 3.91", "W 1.12 5.28 3.97", "W 1.12 2.55 4.14", "W -1.12 15.47 4.57", "W -1.12 12.73 4.96", "W -1.12 9.98 5.14", "W 3.36 7.23 5.21", "W 3.36 4.48 5.31", "W 3.36 1.77 5.53", "W 1.12 14.65 5.99", "W 1.12 11.93 6.32", "W 1.12 9.18 6.46", "W 1.12 6.43 6.53", "W 1.12 3.68 6.67", "W 1.12 0.96 6.99", "W -1.12 13.84 7.45", "W -1.12 11.12 7.68", "W -1.12 8.38 7.78", "W 3.36 5.63 7.85", "W 3.36 2.88 8.03", "W 3.36 0.13 8.41", "W 1.12 13.05 8.85", "W 1.12 10.32 9.01", "W 1.12 7.57 9.08", "W 1.12 4.82 9.15", "W 1.12 2.05 9.39", "W -1.12 14.94 10.05", "W -1.12 12.24 10.27", "W -1.12 9.48 10.34", "W 3.36 6.73 10.38", "W 3.36 3.98 10.46", "W 3.36 1.18 10.73", "W 1.12 14.17 11.49", "W 1.12 11.40 11.59", "W 1.12 8.63 11.62", "W 1.12 5.88 11.64", "W 1.12 3.15 11.69", "W 3.36 2.26 12.99", "W 3.36 5.01 12.99", "W 3.36 7.72 12.99", "W -1.12 10.51 12.99", "W -1.12 13.32 12.99", "W 1.12 0.42 12.99", "W 1.12 3.15 14.29", "W 1.12 5.88 14.34", "W 1.12 8.63 14.36", "W 1.12 11.40 14.39", "W 1.12 14.17 14.49", "W 3.36 1.18 15.24", "W 3.36 3.98 15.52", "W 3.36 6.73 15.60", "W -1.12 9.48 15.64", "W -1.12 12.24 15.71", "W -1.12 14.94 15.93", "W 1.12 2.05 16.59", "W 1.12 4.82 16.83", "W 1.12 7.57 16.90", "W 1.12 10.32 16.96", "W 1.12 13.05 17.13", "W 3.36 0.13 17.56", "W 3.36 2.88 17.95", "W 3.36 5.63 18.13", "W -1.12 8.38 18.20", "W -1.12 11.12 18.30", "W -1.12 13.84 18.52", "W 1.12 0.96 18.98", "W 1.12 3.68 19.30", "W 1.12 6.43 19.45", "W 1.12 9.18 19.52", "W 1.12 11.93 19.66", "W 1.12 14.65 19.98", "W 3.36 1.77 20.44", "W 3.36 4.48 20.67", "W 3.36 7.23 20.77", "W -1.12 9.98 20.84", "W -1.12 12.73 21.02", "W -1.12 15.47 21.40", "W 1.12 2.55 21.84", "W 1.12 5.28 22.00", "W 1.12 8.04 22.07", "W 1.12 10.78 22.14", "W 1.12 13.55 22.38", "W 3.36 0.67 23.04", "W 3.36 3.36 23.26", "W 3.36 6.12 23.33", "W -1.12 8.88 23.37", "W -1.12 11.62 23.45", "W -1.12 14.43 23.72", "W 1.12 1.44 24.48", "W 1.12 4.21 24.58", "W 1.12 6.97 24.61", "W 1.12 9.73 24.63", "W 1.12 12.46 24.68"]}, "run_times": ["search for the boundary's low forms, on the learned potential NEP89 (in LAMMPS) and the learned potential PET-MAD, 2 runs: 443 to 467 s each on 16 vCPUs (Intel Xeon).", "r²SCAN relaxation of the bulk, in our DFT code (1 atoms): 18 s on 16 vCPUs (AMD EPYC).", "r²SCAN relaxation of one form of the boundary, with single points of it and of the perfect crystal, in our DFT code, 3 runs (112 to 118 atoms): 795 to 1,161 s each on 16 vCPUs (Intel Xeon).", "r²SCAN relaxation of one form of the boundary, with single points of it and of the perfect crystal, in our DFT code, 2 runs (222 to 226 atoms): 616 to 2,418 s each on 32 vCPUs (AMD EPYC, AMD EPYC 9755).", "r²SCAN single points of the bicrystal and the perfect crystal, in our DFT code (112 atoms): 773 s on 32 vCPUs (AMD EPYC).", "search for the weakest cut, on the learned potential PET-MAD (112 atoms): 69 s on 16 vCPUs (AMD EPYC).", "r²SCAN relaxation and single point of the cleaved cell, in our DFT code, 2 runs (112 atoms): 3,625 to 4,285 s each on 32 vCPUs (AMD EPYC 9755, Intel Xeon).", "PBEsol relaxation of the bulk, in our DFT code (1 atoms): 13 s on 16 vCPUs (AMD EPYC).", "PBEsol single points of the bicrystal and the perfect crystal, in our DFT code (112 atoms): 38 s on one H100.", "PBEsol single point of the cleaved cell, in our DFT code (112 atoms): 38 s on one H100.", "RPBE relaxation of the bulk, in our DFT code (1 atoms): 14 s on 16 vCPUs (AMD EPYC).", "RPBE single points of the bicrystal and the perfect crystal, in our DFT code (112 atoms): 38 s on one H100.", "RPBE single point of the cleaved cell, in our DFT code (112 atoms): 36 s on one H100.", "r²SCAN single points of the bicrystal and the perfect crystal, in our DFT code, 2 runs (118 to 222 atoms): 73 to 133 s each on one H100.", "search for the perfect crystal's weakest flat cut, on the learned potential PET-MAD (62 atoms): 24 s on 8 vCPUs (AMD EPYC).", "r²SCAN relaxation and single point of the cleaved cell, in our DFT code (62 atoms): 42 s on one H100."]}